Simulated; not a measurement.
{"formula": "BaCd2(PO4)2", "space_group": "R-3", "property": "orbital make-up of the electronic states", "method": {"name": "r²SCAN, with Löwdin's projections of the states", "program": "our DFT code", "known_error": "In our tests on 61 crystals, our DFT code and VASP agreed within 0.05 eV on a centre and 1 point on a share nine times in ten, but another choice of orbitals often changes a share by 10 to 60% of itself, and typically moves a centre by 0.1 eV, or by 0.3 for an early metal's d and 0.7 for a metal's p."}, "notes": ["Our DFT code projects the states on free atoms' orbitals, made orthogonal by Löwdin's method, and our own script averages over energy, so counts and shares are approximate.", "A shell's centre is the mean energy of the middle 80% of its filled states, over all its element's atoms, and its marks are the means around their 10% and 90% points. Its count includes its share of the bonds, so a formally empty shell has one too.", "What a shell has below the lowest energy that is counted, as in the 2s bands of N, O and F, is left out, so its count can be short.", "In our tests against measurement (in arXiv:1505.05245 and arXiv:2007.11150), r²SCAN put the d states of Zn and Cd 1.6 to 3.2 eV too high.", "Energies are from the valence-band top, and states are counted down to −12 eV, or −17 for Ba 5p and Cd 4d. A shell may have gaps between its marks, so its centre is a mean and needn't be a level. Weight in a distant band can pull a mark far out, and the centre too.", "The shares of the highest filled and the lowest empty state are means over any states that are degenerate with them. Those within 0.3 eV can differ, since a flatter band nearby can outweigh that state.", "The empty d shell of Ba is projected on for the shares, and not for the counts.", "The d shell of Ba is wide enough to take in part of the neighbours' states, so its weight in the filled states can be too high.", "These states are calculated without spin–orbit coupling, which would split Ba 5p.", "The remaining notes are on the crystal's structure and ground state.", "The gap in r²SCAN is typically 20 to 30% too narrow, by our tests."], "caution": "Some of these results are doubtful; see the notes after them.", "values": {"filled_shells": {"Ba 5p": {"electrons_per_atom": 6.0, "centre_eV": -10.13, "lower_mark_eV": -10.2, "upper_mark_eV": -9.4}, "Cd 4d": {"electrons_per_atom": 9.9, "centre_eV": -6.65, "lower_mark_eV": -7.6, "upper_mark_eV": -4.6}, "P 3p": {"electrons_per_atom": 1.1, "centre_eV": -4.75, "lower_mark_eV": -7.2, "upper_mark_eV": -2.6}, "O 2p": {"electrons_per_atom": 5.1, "centre_eV": -2.63, "lower_mark_eV": -6.6, "upper_mark_eV": -0.4}}, "shares_within_0.3_eV_of_the_valence_band_top_percent": {"O 2p": 95, "Cd 4d": 2, "Ba 5d": 1, "P 3p": 1, "the rest": 2}, "shares_within_0.3_eV_of_the_conduction_band_bottom_percent": {"O 2p": 12, "the rest": 88}, "shares_of_the_highest_filled_state_percent": {"O 2p": 96, "Cd 4d": 2, "the rest": 2}, "shares_of_the_lowest_empty_state_percent": {"O 2p": 9, "the rest": 91}}, "structure": {"cell": {"a": 5.151, "c": 22.318}, "sites": [["Ba", "3a", 0, 0, 0], ["Cd", "6c", 0, 0, 0.1831], ["P", "6c", 0, 0, 0.4174], ["O", "6c", 0, 0, 0.3498], ["O", "18f", 0.0283, 0.4064, 0.2255]], "relaxed_in": "r²SCAN", "starting_structure": "a calculated one, made by putting other elements into a structure from the Materials Project or the Crystallography Open Database and relaxing it with the learned potential PET-OMat"}, "ground_state": {"method": "r²SCAN", "program": "our DFT code", "energy_above_hull_meV_per_atom": 17, "magnetic_order": "none"}, "notes_on_the_results": {"notes": ["The highest energy at which Ba 5p holds most of the states is −10.01 eV, and the next band begins 1.40 eV above that.", "The rest of the states lies in shells that aren't named, such as most elements' outer s, or in no orbital, as between the atoms. At the conduction-band bottom it is so large that the named shells are a poor description. Most metals' empty p shells aren't projected on, so their neighbours' counts and shares take in part of that weight."]}, "run_times": {"this_property": ["Our DFT code, r²SCAN single point with density of states, 2 runs (13 atoms, 6×6×6 k-mesh, 13×13×13 k-mesh for the density of states): 25 to 35 s each on 16 vCPUs.", "Of these, the runs added for the analysis of the shells (methods run: r²SCAN) used 6.7 vCPU-minutes.", "Of these, the runs added for the analysis of the band edges (methods run: r²SCAN) used 9.3 vCPU-minutes.", "A calculation may also rest on runs that weren't added for it."]}}